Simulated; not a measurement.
{"series": "Sharp joins with Pt2Si(112)", "what_changes": "the other conductor, and with it the match of the lattices", "about": "These values are gathered from the members' own records, and the series may have further members that aren't given here. A pair of members is compared in the methods that have both. The methods disagree on it if two put it in opposite orders, each by more than any stated margin, and it's otherwise too close to tell if one is within that margin. Signs are counted likewise. A percentage is null where the mean size is within the margin. Agreement between methods doesn't show that they're right.", "quantities": [{"quantity": "the specific resistance at 300 K, in fΩ m²", "methods_and_checks": ["Landauer transmission at zero bias between perfect leads, by plane-wave DFT, with every method on one structure. The value is 1/G − (1/G₁ + 1/G₂)/2, where G₁ and G₂ are the ballistic conductances of the two leads alone. This method missed its lab check. On sharp joins of 27 pairs of elemental metals, the main method differed from the resistances measured in cold, mostly sputtered multilayers by a factor of 1.8 on average, with 16 too high, and several off by over threefold. A magnet counted by a quarter of the sum of its two spins' resistances. Without the 4 pairs that mix most in those samples the mean factor was 1.6. Where two pairs' measurements differ by over 75%, it ordered them rightly 83% of the time. Through a layer of h-BN it was many orders of magnitude under the one measurement, whose transferred sheet may not have been in clean contact. We found no usable measurement for a conducting liner, a residue or a compound's join."], "members": [{"member": "Cu(111)", "note": "16:4 cells of Cu:Pt2Si, with their closest rows 10° apart and strains of up to 2.4%. Other forms, in r²SCAN: 1.01 (0.01 J/m² higher).", "r²SCAN": 1.02, "PBEsol": 1.04, "LAK": 1.02, "PBEsol+SOC": 1.16}, {"member": "Mo(110)", "note": "6:2 cells of Mo:Pt2Si, with their closest rows 16° apart and strains of up to 2.9%.", "r²SCAN": 1.99, "PBEsol": 1.91, "LAK": 2.09, "PBEsol+SOC": 2.06}, {"member": "Ru(0001)", "note": "15:4 cells of Ru:Pt2Si, with their closest rows 0° apart and strains of up to 1.9%.", "r²SCAN": 1.61, "PBEsol": 1.65, "LAK": 1.6, "PBEsol+SOC": 1.82}], "agreement": {"margin": 0.02, "all methods": {"on_each_member's_sign": {"agree": 3, "disagree": 0}, "on_each_pair's_order": {"agree": 3, "disagree": 0}}, "PBEsol against r²SCAN": {"on_each_member's_sign": {"agree": 3, "disagree": 0}, "on_each_pair's_order": {"agree": 3, "disagree": 0}, "mean_difference": -0.00667, "mean_absolute_difference_as_percent_of_the_mean_size": 3.0, "mean_absolute_difference_in_changes_between_members_as_percent_of_their_mean_size": 12.4}, "LAK against r²SCAN": {"on_each_member's_sign": {"agree": 3, "disagree": 0}, "on_each_pair's_order": {"agree": 3, "disagree": 0}, "mean_difference": 0.03, "mean_absolute_difference_as_percent_of_the_mean_size": 2.4, "mean_absolute_difference_in_changes_between_members_as_percent_of_their_mean_size": 11.3}, "PBEsol+SOC against r²SCAN": {"on_each_member's_sign": {"agree": 3, "disagree": 0}, "on_each_pair's_order": {"agree": 3, "disagree": 0}, "mean_difference": 0.14, "mean_absolute_difference_as_percent_of_the_mean_size": 9.1, "mean_absolute_difference_in_changes_between_members_as_percent_of_their_mean_size": 14.4}}}, {"quantity": "the work of adhesion (the least, where several interfaces were parted), in J/m²", "methods_and_checks": ["Plane-wave DFT, at 0 K, with the other methods as single points. Works of adhesion missed our lab check, on 12 similar pairs, nearly all with Cu. Clean cells at 0 K differed from the measurements, most of which were made hot, by 99% of their size on average (10 too high)."], "members": [{"member": "Cu(111)", "note": "16:4 cells of Cu:Pt2Si, with their closest rows 10° apart and strains of up to 2.4%.", "r²SCAN": 2.5, "PBEsol": 2.68, "RPBE": 1.77}, {"member": "Mo(110)", "note": "6:2 cells of Mo:Pt2Si, with their closest rows 16° apart and strains of up to 2.9%.", "r²SCAN": 3.64, "PBEsol": 3.91, "RPBE": 2.99}, {"member": "Ru(0001)", "note": "15:4 cells of Ru:Pt2Si, with their closest rows 0° apart and strains of up to 1.9%.", "r²SCAN": 3.38, "PBEsol": 3.68, "RPBE": 2.69}], "agreement": {"margin": 0.05, "all methods": {"on_each_member's_sign": {"agree": 3, "disagree": 0}, "on_each_pair's_order": {"agree": 3, "disagree": 0}}, "PBEsol against r²SCAN": {"on_each_member's_sign": {"agree": 3, "disagree": 0}, "on_each_pair's_order": {"agree": 3, "disagree": 0}, "mean_difference": 0.25, "mean_absolute_difference_as_percent_of_the_mean_size": 7.9, "mean_absolute_difference_in_changes_between_members_as_percent_of_their_mean_size": 10.5}, "RPBE against r²SCAN": {"on_each_member's_sign": {"agree": 3, "disagree": 0}, "on_each_pair's_order": {"agree": 3, "disagree": 0}, "mean_difference": -0.69, "mean_absolute_difference_as_percent_of_the_mean_size": 21.7, "mean_absolute_difference_in_changes_between_members_as_percent_of_their_mean_size": 7.0}}}]}